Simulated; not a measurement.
{"step": "COOH* → COH* + O*", "face": "Pt(111)", "about": "Part of a network of reactions for the thermal atomic layer deposition of Pt on itself. The slab was cut from the crystal at rev-vdW-DF2's lattice (a = 3.954 Å), and is 6.8 Å thick, with its lowest 50% of atoms held. In rev-vdW-DF2's tests of this slab with Cl, CO and an adatom, a finer k-mesh than the energies' moved an energy of adsorption by up to 0.02 eV (1.5%), a wider cell (where the site was the same) by 0.03 eV (1.7%), and more held layers by 0.04 eV (2.7%), where the percentages are of those energies' mean size.", "method": "Plane-wave PAW DFT in our DFT code. rev-vdW-DF2 made the structures and vibrations, from starts that learned potentials proposed, and r²SCAN+rVV10, optB88-vdW and RPBE are single points on those structures. optB88-vdW is close kin to rev-vdW-DF2, so their agreement shows little, and RPBE has no dispersion, so it binds large fragments too weakly. A star marks what is adsorbed. Each fragment is alone in its cell on a clean face, where a film that grows is crowded and rough. Energies are electronic, with no zero-point energy unless they say so. The slab is Pt76, with its lowest 38 atoms held, in a cell of 1.29 nm² by 22.5 Å, with a dipole correction. Its k-mesh is 2×2 shifted for structures and 3×3 shifted for energies, which are extrapolated from a Gaussian smearing of 0.2 eV. Each energy had a search for lower electronic states. rev-vdW-DF2's also tested for a magnet, and the other methods have spin only where it found one. Wavenumbers are with the slab held still, so by the reduced mass the stretch of a bond to one of its atoms is too low, by up to about half where that atom is much the lighter. Reactants and products are each at their lowest found, and apart, from runs that aren't among those timed here. Atoms count as bonded within 1.22 times the sum of their covalent radii plus 0.1 Å, and hollows of different stacking aren't told apart.", "search": "The learned potential PET-MAD began 18 scans and 40 guesses with the bonds half made, and refined the lowest, which it also tried at 24 other places. Another learned potential climbed from 32 copies of the lowest tops. DFT tried 4 of the lowest paths, and a lower one may exist. Moves between sites and conformers are taken to be faster than the step. One calculator jumped between all these structures, which is the likely cause of any warning on its trajectory's energy.", "known_errors": ["Against 15 barriers of small molecules on Ru, Rh, Ir and NiAl, derived from measurements (three are those of functionals that match molecular beams, one of them RPBE), the mean absolute error was 0.41 eV (46% of the mean size) in rev-vdW-DF2, 0.50 (55%) in r²SCAN+rVV10, 0.35 (39%) in optB88-vdW and 0.16 (18%) in RPBE. On average rev-vdW-DF2 put the 7 from the gas 0.56 eV (77%) too low, the 5 splittings on the surface 0.29 eV (31%) too low and the 3 recombinations 0.28 eV (22%) too high. In rev-vdW-DF2, 29 differences between them of over 0.2 eV (0.87 on average) were 58% off, and 86% had the right sign. So rev-vdW-DF2 missed our pass mark (0.2 eV and 25%, with differences under 50% off and 85% right in sign). RPBE met it. Trends between faces are barely tested. No measured case had a halogen, a precursor or a large ligand, or was on Mo or a silicide.", "A random 162 steps were searched again on PET-MAD alone, about three times as hard and from another seed. In rev-vdW-DF2 its top was over 0.1 eV lower (about 14% of a typical barrier) in 24, and that much higher in 11. Only 10 of the lower ones were converged saddles that lead to the products, and those were at most 0.5 eV lower.", "As a test of the program alone, VASP made r²SCAN+rVV10 single points on the same structures for 1099 steps of smaller fragments without spin. Its barriers differed from our DFT code's by a mean 0.004 eV (0.6% of their mean size), and by at most 0.03."], "outcome": "The top is a saddle that was converged on DFT's forces, with a negative curvature along its mode. DFT relaxations from its two sides gave the structures before and after it. Those could stop at 0.05 eV/Å, so either may be a shelf and no true minimum.", "top_above_the_reactants_eV": {"rev-vdW-DF2": 2.22, "r²SCAN+rVV10": 2.23, "optB88-vdW": 2.29, "RPBE": 2.45, "range": "0.23 eV, 10% of their mean size (0.07 eV without RPBE)"}, "reaction_energy_eV": {"rev-vdW-DF2": 0.58, "r²SCAN+rVV10": 0.44, "optB88-vdW": 0.64, "RPBE": 0.8, "range": "0.36 eV, 59% of their mean size (0.20 eV without RPBE)", "signs": "agree"}, "rates": {"about": "By transition-state theory, at kT/h over the highest in free energy of the top and the two sides, with no tunnelling, diffusion or count of equivalent paths. Where two fragments meet, a constant is per site, and is to be multiplied by both coverages. The adsorbate's atoms vibrate harmonically on a rigid slab, with imaginary modes and those under 50 cm⁻¹ raised to that, which understates the entropy of what is loosely bound.", "°C": [200, 300, 400], "forward": {"rev-vdW-DF2_zero_point_change_to_the_top_eV": -0.09, "rev-vdW-DF2_prefactor_over_the_top_at_300_°C_per_s": "3.1e+12", "log10_rate_constant_per_s": {"rev-vdW-DF2": [-10.3, -6.3, -3.4], "r²SCAN+rVV10": [-10.4, -6.3, -3.5], "optB88-vdW": [-11.0, -6.8, -3.9], "RPBE": [-12.7, -8.2, -5.1], "range": [2.4, 1.9, 1.7], "range_without_RPBE": [0.7, 0.5, 0.5]}}, "backward": {"rev-vdW-DF2_zero_point_change_to_the_top_eV": -0.01, "rev-vdW-DF2_prefactor_over_the_top_at_300_°C_per_s": "7.5e+12", "log10_rate_constant_per_s": {"rev-vdW-DF2": [-4.5, -1.5, 0.7], "r²SCAN+rVV10": [-6.1, -2.7, -0.4], "optB88-vdW": [-4.5, -1.5, 0.7], "RPBE": [-4.5, -1.5, 0.7], "range": [1.6, 1.2, 1.1], "range_without_RPBE": [1.6, 1.2, 1.1]}}}, "in_rev-vdW-DF2": {"apart": {"COOH*": "O to 1 Pt; C to 1 Pt", "COH*": "C to 3 Pt", "O*": "O to 3 Pt"}, "along_the_path": {"before": {"eV_against_the_top_on_the_structures_mesh": -1.81, "parting_O1–C2_Å": 1.28, "bonded": "O to 1 Pt; C to 2 Pt"}, "top": {"eV_against_the_top_on_the_structures_mesh": 0.0, "parting_O1–C2_Å": 1.94, "bonded": "O to 2 Pt; C to 2 Pt"}, "after": {"eV_against_the_top_on_the_structures_mesh": -1.41, "parting_O1–C2_Å": 3.02, "bonded": "O to 3 Pt; C to 3 Pt"}}, "at_the_top": {"bonds_to_the_slab_Å": {"O1–Pt(s)": [2.01, 2.2], "C2–Pt(s)": [1.94, 2.0]}, "own_bonds_Å": {"C2–O3": 1.3, "O3–H4": 0.98}, "bader_charge_e": -0.51, "bader_charges_e": {"O1": -0.7, "C2": 0.67, "O3": -1.08, "H4": 0.6}, "work_function_eV": {"clean": 5.95, "with_it": 5.49}, "d_band_centre_of_the_bonded_atoms_when_clean_eV": -2.18, "largest_move_of_a_slab_atom_Å": 0.25, "wavenumbers_cm-1": "475i 106 199 266 296 365 406 489 564 1150 1343 3521", "structure_Å": "O1 0.00 0.00 1.40; C2 1.77 -0.79 1.45; O3 2.06 -0.81 2.72; H4 1.87 0.06 3.14; Pt(s) -0.84 -1.18 0.01; Pt(s) 1.66 0.73 0.15; Pt(s) 1.79 -2.21 0.14"}}, "run_times": ["a search for a fragment's poses with the learned potential PET-MAD (80 atoms): 508 s on 16 vCPUs (AMD EPYC).", "a search for a step's saddles with the learned potential PET-MAD (80 atoms): 2,263 s on 16 vCPUs (Intel Xeon).", "rev-vdW-DF2 search for a saddle and its ends in our DFT code, with the learned potential PET-MAD choosing the steps, 2 runs (80 atoms): 951 to 1,329 s each on 16 vCPUs (AMD EPYC, Intel Xeon).", "rev-vdW-DF2 relaxation of a slab in our DFT code (76 atoms): 85 s on 16 vCPUs (Intel Xeon).", "rev-vdW-DF2 single point on a slab in our DFT code, with a search for lower electronic states, 3 runs (76 to 80 atoms): 46 to 578 s each on 16 vCPUs (AMD EPYC, Intel Xeon).", "r²SCAN+rVV10 single point on a slab in our DFT code, with a search for lower electronic states, 2 runs (76 to 80 atoms): 208 to 232 s each on 16 vCPUs (AMD EPYC).", "optB88-vdW single point on a slab in our DFT code, with a search for lower electronic states, 2 runs (76 to 80 atoms): 66 to 71 s each on 16 vCPUs (AMD EPYC).", "RPBE single point on a slab in our DFT code, with a search for lower electronic states, 2 runs (76 to 80 atoms): 62 to 78 s each on 16 vCPUs (AMD EPYC).", "searches for saddles and their ends with a learned potential, and not DFT (80 atoms): 22 s on one shared H100.", "rev-vdW-DF2 force constants of an adsorbate by finite differences in our DFT code (80 atoms): 830 s on 16 vCPUs (Intel Xeon)."]}